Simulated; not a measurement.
{"defect": "N in place of O", "place": "9.9 Å from the electrode's outer plane at interface 1, in the amorphous Ta₂O₅", "stack": "amorphous Ta₂O₅ between TiN(001) electrodes with 5.2 more O per nm²", "series": ["N in place of O, in a stack of amorphous Ta₂O₅ between TiN(001) electrodes with 5.2 more O per nm², by its depth", "Impurities in place of O in the middle of the oxide, in a stack of amorphous Ta₂O₅ between TiN(001) electrodes with 5.2 more O per nm², by the element", "N in place of O in the middle of the oxide, for amorphous Ta₂O₅ between electrodes, by the electrode"], "model": "The clean cell has 282 atoms and an area of 116 Å², with sides of 10.8 and 10.8 Å. It repeats the electrode and the oxide with no vacuum, so it's a shorted capacitor with two interfaces, whose outer planes of metal are 21.3 Å apart. The electrode is 5 atomic planes of rock-salt TiN(001). It has r²SCAN's lattice. The oxide has 6 O atoms beyond its formula for each interface. So thin a glass lies partly in layers along the electrodes. The learned potential PET-MAD melted the oxide and cooled it over 19 ps to its bulk's density, with springs that kept the electrode whole and the layers from mixing. r²SCAN took the lowest of 3 such stacks, tried 28 local disturbances on it (none of the last round lowered it by over 0.06 eV), and relaxed its atoms and period. It is one model, and a real interface has many structures. A barrier comes from a straight line through the oxide's inner potentials, extended towards the metal, though in a glass they can bend. ", "method": "Plane-wave PAW DFT, with waves that fade out about a cutoff of 510 eV and end at 561, a shifted 2×2×1 k-mesh and 0.2 eV of Gaussian smearing, extrapolated to none. The meta-GGA r²SCAN and the screened hybrid HSE06 each relaxed all the atoms, and the meta-GGA LAK is a single point on r²SCAN's structures. Each functional's last run had a search for lower electronic states, and a free spin unless a note says otherwise. A hybrid gives the oxide the widest gap of these, and is the least suited to the metal. The learned potential PET-MAD relaxed 11 starts at this site. r²SCAN relaxed 2 of the resulting forms, and then the lowest with its ions moved as for a higher and a lower charge. HSE06 began from r²SCAN's lowest, from any near rival of another charge, and with those moves if a level lay near the Fermi level. Before r²SCAN's lowest form was chosen, another learned potential relaxed 64 distortions of the best so far, and r²SCAN relaxed 2 of the new forms that it gave. The lattice is the clean stack's. Every formation energy includes r²SCAN's step to a 4×4×1 mesh, which is −0.07 eV. The oxide's band edges are its bulk's in the same functional, lined up by the potential at its inner atoms. A glass's lie in the tails of its bands. The cell is neutral, so any charge on the defect comes from the electrodes, whose Fermi level sets it. Every value is for this cell's 8.6 × 10¹³ defects per cm², with no correction to a lone defect. Inside the oxide that density favours smaller charges, lowers a positive defect's levels and raises a negative one's. No value has vibrations or temperature.", "known_errors": "Against 10 measured barriers for electrons, in stacks with stoichiometric interfaces, HSE06 was 1.34 eV off on average (42% of their size), mostly too low. That failed our check, as it did no better between like cases than predicting no change. Against 8 measured barriers for electrons, in stacks with oxidised interfaces, HSE06 was 0.80 eV off on average (25% of their size), mostly too low. That failed our check, as it did no better between like cases than predicting no change. A defect's shift of the barrier had the measured sign in 9 of 9 cases in HSE06, as a median over sites, though 7 of those medians were under 0.1 eV. No formation energy or size of a shift was checked. Where this model's barriers differ from a real gate's, a defect inside the oxide can take another charge there, and its energy differs by about its charge times that. In r²SCAN, doubling the cell's area (at one k-point) lowered the formation energies of charged defects inside the oxide by 0.07 to 0.21 eV in HfO₂ (four cases, averaging 3.5% of their mean size) and by 0.4 to 0.5 eV in SiO₂ (three, 23%). It moved two in amorphous Al₂O₃ by −0.1 and +0.7 eV, the second of which had rebuilt the small cell's glass, and two at an interface by up to 0.06 eV. A harder search, from other random starts, agreed within 0.02 eV in 22 of 23 sampled cases, and lowered one O vacancy in a glass by 1.4 eV (23%). Both used only PET-MAD. Further starts from another learned potential lowered 5 of 50 cases by over 0.1 eV, by a median of 0.4 eV (19%) and up to 4.8, and the method says whether this case had those. No search annealed, so a lower form can still be missed, above all in a glass.", "conventions": "A formation energy exchanges atoms with N₂ molecules and O₂ molecules. Edges and peaks count from the Fermi level, and the near atoms' places from the defect, with z rising through the oxide from interface 1 to 2. The barrier runs from the Fermi level to the oxide's conduction edge, and HSE06's is for its own relaxed stack. The bands' shift fades towards a far electrode because the two are shorted. A peak is one in the density of Kohn–Sham states on the oxide's atoms near the defect, between −5 and +2.8 eV, and isn't a charge transition level. An orbital of both spins that lay wholly on those atoms would count as two states. The defect's charge state counts from the clean site, and is inferred from the count of electrons, the spin and the electrode's gain of Bader electrons, where those agree. Other charge states are given if they were found within 0.7 eV in r²SCAN, or 0.35 in HSE06. The electrode's gain is a tenth to four fifths of the charge, since the oxide's polarisation offsets part of it, and its outer layer can take part.", "the_site_in_the_clean_stack_in_r²SCAN": [{"atom": "O140", "bonds_angstrom": ["Ta 1.88", "Ta 1.97"], "bader_charge": -1.18}], "formation_energy_eV": {"HSE06": 3.95, "LAK": 3.51, "r²SCAN": 3.94}, "inferred_charge_state": {"HSE06": "−1", "LAK": "−1", "r²SCAN": "−1"}, "electron_barrier_of_the_clean_interface_eV": {"HSE06": 1.32, "LAK": 1.17, "r²SCAN": 1.09}, "agreement_of_the_functionals": {"formation_energy": "the same sign in all, with a spread of 0.44 eV, or 12% of its mean size"}, "relaxed_structure": {"HSE06": {"bonds_angstrom": {"N283": {"Ta223": 1.8, "Ta204": 1.95}}, "new_bonds_between_host_atoms_angstrom": {"O155–Ta223": 1.88, "O173–Ta238": 2.58}, "broken_bonds_angstrom": {"O155–Ta172": 3.61, "O158–Ta223": 3.18, "Ta223–O246": 3.49}, "largest_move_of_a_host_atom_angstrom": {"within 5 Å": 1.36, "beyond": 0.54}, "near_atoms_angstrom": {"N283": [0.0, 0.0, 0.0], "Ta223": [0.07, 0.37, 1.76], "Ta204": [1.49, -0.2, -1.23], "O267": [0.22, -1.66, -2.07], "O246": [2.41, -1.43, -0.1], "O155": [-0.86, 2.0, 1.78], "O236": [0.75, 1.49, -2.34], "O242": [1.91, 0.55, 2.16], "O281": [-1.2, -0.75, 2.66], "O229": [2.84, 1.08, -0.81], "O145": [-2.55, 2.02, -0.64], "O158": [1.49, -2.47, 2.02], "O256": [-1.33, -3.38, 0.05], "Ta135": [-0.29, -3.32, -1.6], "O218": [-0.13, 3.7, -0.38], "O191": [-3.45, -1.1, -1.0], "Ta231": [-3.74, 0.63, -0.32]}}, "r²SCAN": {"bonds_angstrom": {"N283": {"Ta223": 1.81, "Ta204": 1.95}}, "new_bonds_between_host_atoms_angstrom": {"O155–Ta223": 1.89, "O173–Ta238": 2.47}, "broken_bonds_angstrom": {"O155–Ta172": 3.64, "O158–Ta223": 3.14, "O197–Ta231": 3.12, "Ta223–O246": 3.47}, "largest_move_of_a_host_atom_angstrom": {"within 5 Å": 1.34, "beyond": 0.73}}}, "other_minima_without_the_electronic_search": {"r²SCAN": [{"eV_higher": 0.11, "bonded_to": "two Ta"}, {"eV_higher": 0.47, "bonded_to": "two Ta"}, {"eV_higher": 2.19, "bonded_to": "two Ta and one O"}]}, "electrons": {"HSE06": {"oxide_edges_nearest_the_defect_in_the_clean_stack_eV": {"valence": -3.22, "conduction": 1.56}, "those_edges_as_the_layer_of_defects_shifts_them_eV": {"valence": -2.94, "conduction": 1.84}, "peaks_that_it_adds_in_that_gap": [{"eV": -2.43, "state": "filled", "states_on_the_near_atoms": 3.6, "mostly_on": ["N283"]}], "bader_electrons_gained_by_the_electrode": -0.29, "bader_charges": {"N283": -1.45, "Ta223": 2.83, "Ta204": 3.07}, "their_changes_from_the_clean_stack": {"Ta223": -0.19, "Ta204": -0.05}, "spin_on_the_near_atoms_muB": 0.0, "shift_of_the_oxide's_bands_eV_by_distance_from_that_interface": {"4 Å": 0.17, "7 Å": 0.35, "10 Å": 0.23, "14 Å": 0.18, "17 Å": 0.09}}, "LAK": {"oxide_edges_nearest_the_defect_in_the_clean_stack_eV": {"valence": -2.48, "conduction": 1.44}, "those_edges_as_the_layer_of_defects_shifts_them_eV": {"valence": -2.22, "conduction": 1.69}, "peaks_that_it_adds_in_that_gap": [{"eV": -1.85, "state": "filled", "states_on_the_near_atoms": 3.7, "mostly_on": ["N283", "O246"]}], "bader_electrons_gained_by_the_electrode": -0.31, "bader_charges": {"N283": -1.46, "Ta223": 2.85, "Ta204": 3.1}, "their_changes_from_the_clean_stack": {"Ta223": -0.19, "Ta204": -0.04}, "spin_on_the_near_atoms_muB": 0.0, "shift_of_the_oxide's_bands_eV_by_distance_from_that_interface": {"4 Å": 0.19, "7 Å": 0.29, "10 Å": 0.24, "14 Å": 0.15, "17 Å": 0.05}}, "r²SCAN": {"oxide_edges_nearest_the_defect_in_the_clean_stack_eV": {"valence": -2.37, "conduction": 1.35}, "those_edges_as_the_layer_of_defects_shifts_them_eV": {"valence": -2.13, "conduction": 1.59}, "peaks_that_it_adds_in_that_gap": [{"eV": -1.8, "state": "filled", "states_on_the_near_atoms": 4.0, "mostly_on": ["N283", "O246", "O158"]}], "bader_electrons_gained_by_the_electrode": -0.29, "bader_charges": {"N283": -1.42, "Ta223": 2.78, "Ta204": 3.01}, "their_changes_from_the_clean_stack": {"Ta223": -0.19, "Ta204": -0.04}, "spin_on_the_near_atoms_muB": 0.0, "shift_of_the_oxide's_bands_eV_by_distance_from_that_interface": {"4 Å": 0.18, "7 Å": 0.27, "10 Å": 0.22, "14 Å": 0.14, "17 Å": 0.05}}}, "run_times": ["search of the defect's forms with the learned potential PET-MAD (282 atoms): 165 s on 16 vCPUs (Intel Xeon).", "relaxation with r²SCAN, 2 runs (282 atoms): 140 to 460 s each on 16 vCPUs (AMD EPYC, Intel Xeon).", "single point with r²SCAN, 3 runs (282 atoms): 389 to 1,075 s each on 32 vCPUs (AMD EPYC, Intel Xeon).", "relaxation with r²SCAN, 6 runs (282 atoms): 563 to 1,921 s each on 32 vCPUs (AMD EPYC, AMD EPYC 9755, Intel Xeon).", "relaxations with a learned potential, and not DFT (282 atoms): 14 s on one shared H100.", "single point with r²SCAN (282 atoms): 21 s on one H100.", "single point with HSE06, 2 runs (282 atoms): 228 to 238 s each on one H200.", "relaxation with HSE06 (282 atoms): 58 s on one H200.", "relaxation with HSE06, 2 runs (282 atoms): 32 to 77 s each on one H100.", "single point with HSE06 (282 atoms): 241 s on one H100.", "single point with LAK (282 atoms): 669 s on 32 vCPUs (AMD EPYC).", "single point with LAK (282 atoms): 56 s on one H100."]}